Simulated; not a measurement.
{"formula": "SmCoB5O10", "space_group": "P2_1/c", "property": "band gap", "method": {"name": "HSE06, without phonons or spin–orbit coupling", "program": "our DFT code", "known_error": "In our tests on 44 magnetic insulators of 3d metals, HSE06 missed the measured gap, mostly an edge of absorption, by 0.7 eV on average, and was usually too wide."}, "notes": ["Real 4f levels can lie within the gap, and absorb light below it.", "Excitations within a partly filled d shell can absorb light far below this gap.", "Coordinates of k are in the reciprocal axes of the conventional cell.", "The remaining notes are on the crystal's structure and ground state.", "Sm is calculated as trivalent, with its 4f electrons held in the core, so their moment and levels are left out. Its PAW file is pslibrary's, regenerated with an added f projector that was set by agreement with VASP.", "Sm's empty 4f level may really lie below the conduction band, and narrow the gap.", "r²SCAN+U can choose the wrong magnetic order, or give one to a crystal that really has none."], "caution": "The crystal's structure or ground state is in some doubt; see the notes after the results.", "values": {"band_gap_eV": 5.02, "gap_type": "direct", "valence_top_at": "Γ", "conduction_bottom_at": "Γ", "least_direct_gap_eV": 5.02, "sizes_of_the_largest_moments_within_atomic_spheres_μB": {"Co": 2.64}}, "structure": {"cell": {"a": 8.628, "b": 7.605, "c": 12.416, "beta": 130.78}, "sites": [["Sm", "4e", 0.0531, 0.1863, 0.2359], ["Co", "4e", 0.4708, 0.5912, 0.8727], ["B", "4e", 0.0903, 0.6727, 0.6074], ["B", "4e", 0.1545, 0.596, 1.0002], ["B", "4e", 0.2725, 0.0332, 0.0526], ["B", "4e", 0.3489, 0.5787, 0.2621], ["B", "4e", 0.4819, 0.1862, 0.913], ["O", "4e", 0.0273, 0.7243, 0.9857], ["O", "4e", 0.0894, 0.1077, 0.9147], ["O", "4e", 0.1161, 0.5449, 0.8814], ["O", "4e", 0.207, 0.716, 0.2368], ["O", "4e", 0.2273, 0.5232, 0.6442], ["O", "4e", 0.3159, 0.5342, 0.1321], ["O", "4e", 0.3225, 0.6269, 0.5091], ["O", "4e", 0.3185, 0.085, 0.808], ["O", "4e", 0.428, 0.1526, 0.4289], ["O", "4e", 0.4463, 0.1506, 0.1313]], "relaxed_in": "r²SCAN+U (U = 2.3 eV on Co)", "starting_structure": "a calculated one from the Materials Project"}, "ground_state": {"method": "r²SCAN+U", "program": "our DFT code", "energy_above_hull_meV_per_atom": 0, "band_gap_eV": 3.89, "magnetic_order_without_4f_moments": "ferromagnetic", "kind_of_order_is_decided_in_this_method": false}, "notes_on_the_results": {"notes": ["Both edges belong to the minority spin.", "The conduction bands are as low at the zone-boundary point k = (0.5, 0, −0.5), to within 0.01 eV.", "The remaining notes are on the crystal's structure and ground state.", "The magnetic order is undecided, since the lowest states are too close to rank with confidence."]}, "run_times": {"this_property": ["Our DFT code, HSE06 single point with band energies (68 atoms, 12 k-points, bands at 6 k-points, spin-polarised): 18 min on 32 vCPUs (Intel Xeon)."]}}